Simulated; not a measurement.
{"formula": "YNiSn", "space_group": "P-62m", "property": "surface energy and work function", "of": {"face": "(0 0 0 1)", "terminations": ["Y3Ni, with Ni2Sn3 at 1.96 Å beneath it as cut", "Ni2Sn3, with Y3Ni at 1.96 Å beneath it as cut"]}, "method": {"name": "r²SCAN on a slab", "program": "dft", "known_error": "In our r²SCAN tests, work functions were 0.2 eV too low on average and up to 0.7 (37 faces of 16 crystals), and five elements' mean surface energies within 21% of measurement; compounds' are untested."}, "notes": ["The slab has no spin, so any moment that Ni would take up at the face is left out.", "The surface stress is rough: in our test on one face of a metal, it went from 0.8 to 1.9 N/m with the mesh and the thickness.", "The cut breaks 19.8 Y–Sn (3.13 to 3.25 Å), 13.2 Y–Ni (2.95 Å) and 6.6 Ni–Sn (2.70 Å) bonds per nm², for the two new faces together.", "The slab's two sides differ, so its energy and stress are their means, and any pair of numbers is in the order of the terminations.", "The slab is bare and stoichiometric. A learned potential (PET-OMat) chose its cut and starting positions, from which r²SCAN relaxed it, with its middle held. A reconstruction may have been missed, and no other thickness was tried.", "The values leave out spin–orbit coupling."], "values": {"mean_surface_energy_J_per_m2": 1.55, "work_function_eV": [3.04, 4.65], "mean_tensile_surface_stress_averaged_over_directions_N_per_m": 0.4, "outer_atoms_move_out_from_slab_middle_A": [{"Y": -0.09, "Ni": -0.39}, {"Ni": -0.24, "Sn": 0.04}]}, "structure": {"cell": {"a": 7.243, "c": 3.93}, "sites": [["Y", "3f", 0.4078, 0, 0], ["Ni", "1a", 0, 0, 0], ["Ni", "2d", "1/3", "2/3", 0.5], ["Sn", "3g", 0.7442, 0, 0.5]], "relaxed_in": "r²SCAN", "starting_structure": "a calculated one from the Materials Cloud three-dimensional crystals database, as copied in the data set Massive Atomic Diversity", "slab": {"atoms": 27, "thickness_A": 11.8, "surface_cell": {"a": 7.24, "b": 7.24, "gamma": 120.0}}}, "ground_state": {"method": "r²SCAN", "program": "dft", "energy_above_hull_meV_per_atom": 25, "magnetic_order": "none"}, "notes_on_the_results": {"notes": ["The remaining notes are on the crystal's structure and ground state.", "The crystal lies 25 meV per atom above another structure of this formula, a measured one (COD 1523634) in space group Pnma."]}, "run_times": {"this_property": ["The learned potential PET-OMat, first guess at the structure, which DFT may not use (9 atoms): 11 s on 4 vCPUs (AMD EPYC).", "The learned potential PET-OMat, screening and relaxations of candidate slabs, 3 runs (at most 112 atoms): from 17 s (1 face) to 3.7 min (10 faces) on 16 vCPUs, summing to 4.7 min.", "r²SCAN relaxation in a fixed cell, 4 runs (cell with vacuum, 5 steps): from 35 s (27 atoms, 25 k-points) to 73 s (36 atoms, 30 k-points) on 16 vCPUs, summing to 3.1 min.", "r²SCAN single point, 5 runs: from 27 s (18 atoms, 112 k-points, cell with vacuum) to 1.8 min (18 atoms, 616 k-points) on 16 vCPUs, summing to 4.3 min.", "r²SCAN single point, 3 runs (9 atoms): from 42 s (1,088 k-points) to 2.8 min (1,232 k-points) on 4 vCPUs (Intel Xeon), summing to 6.2 min.", "Together these used 3.7 vCPU-hours.", "These runs were for 4 cuts of its faces together."]}}